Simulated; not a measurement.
{"formula": "Ni3Pd2Pt3", "space_group": "Pmmm", "property": "Bader charges", "method": {"name": "r²SCAN, with Bader's analysis of the density", "program": "our DFT code", "known_error": "In our tests on over 100 crystals, our DFT code's and VASP's mean charges of an element differed by 0.01 e in the median, and by about 0.3 e at most, in perchlorates, where our DFT code's match a calculation with all the electrons."}, "notes": ["Sites are numbered by element in the order of the structure's list, and are given only where an element's atoms differ by 0.05 e or more.", "A Bader charge is not an oxidation state: in a salt it's usually smaller, and in an alloy it also counts how the atoms share the space.", "Our own script averages the atoms' charges, and gives any maximum of the density on a bond between two like atoms of a non-metal or metalloid to those atoms.", "Electrons between the atoms, as in an electride, count as an atom's unless the density has a maximum there.", "The values leave out spin–orbit coupling.", "The remaining notes are on the crystal's structure and ground state.", "r²SCAN can give a metal moments that are too large, or that the real one lacks, and can choose the wrong order."], "values": {"mean_charges_e": {"Ni": 0.4, "Pd": -0.06, "Pt": -0.36}, "charges_of_unlike_sites_e": {"Ni1": 0.35, "Ni2": 0.42, "Pt1": -0.26, "Pt2": -0.51, "Pt3": -0.3}, "mean_basin_volumes_Å3": {"Ni": 10.5, "Pd": 14.2, "Pt": 16.5}}, "structure": {"cell": {"a": 3.715, "b": 3.848, "c": 7.637}, "sites": [["Ni", "1a", 0, 0, 0], ["Ni", "2r", 0, 0.5, 0.2468], ["Pd", "2s", 0.5, 0, 0.2399], ["Pt", "1c", 0, 0, 0.5], ["Pt", "1f", 0.5, 0.5, 0], ["Pt", "1h", 0.5, 0.5, 0.5]], "relaxed_in": "r²SCAN", "starting_structure": "a calculated one from the Alexandria database"}, "ground_state": {"method": "r²SCAN", "program": "our DFT code", "energy_above_hull_meV_per_atom": 59, "magnetic_order": "ferromagnetic"}, "run_times": {"this_property": ["Our DFT code, r²SCAN single point with Bader charges (8 atoms, 800 k-points, spin-polarised): 50 s on 16 vCPUs (AMD EPYC)."]}}